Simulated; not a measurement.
{"formula": "CaLa3Ir2", "space_group": "Ibam", "property": "Bader charges", "method": {"name": "r²SCAN, with Bader's analysis of the density", "program": "our DFT code", "known_error": "In our tests on over 100 crystals, our DFT code's and VASP's mean charges of an element differed by 0.01 e in the median, and by about 0.3 e at most, in perchlorates, where our DFT code's match a calculation with all the electrons."}, "notes": ["Sites are numbered by element in the order of the structure's list, and are given only where an element's atoms differ by 0.05 e or more.", "A Bader charge is not an oxidation state: in a salt it's usually smaller, and in an alloy it also counts how the atoms share the space.", "Our own script averages the atoms' charges, and gives any maximum of the density on a bond between two like atoms of a non-metal or metalloid to those atoms.", "Electrons between the atoms, as in an electride, count as an atom's unless the density has a maximum there.", "The values leave out spin–orbit coupling."], "structure": {"cell": {"a": 7.022, "b": 13.975, "c": 7.34}, "sites": [["Ca", "4c", 0, 0, 0], ["La", "4b", 0.5, 0, 0.25], ["La", "8g", 0, 0.235, 0.25], ["Ir", "8j", 0.2093, 0.3605, 0]], "relaxed_in": "r²SCAN", "starting_structure": "a calculated one from the Alexandria database"}, "values": {"mean_charges_e": {"Ca": 1.13, "La": 1.21, "Ir": -2.38}, "charges_of_unlike_sites_e": {"La1": 1.26, "La2": 1.19}, "mean_basin_volumes_Å3": {"Ca": 19.1, "La": 26.5, "Ir": 40.8}}, "ground_state": {"method": "r²SCAN", "program": "our DFT code", "energy_above_hull_meV_per_atom": 7, "magnetic_order": "none"}, "repeats": [{"of": "Bader's analysis", "report": ["The program critic2 divided VASP's r²SCAN density of our DFT code's structure among the atoms by Bader's method.", "Bader charges, in e, as each element's mean: Ca +1.12, La +1.19 and Ir −2.35.", "Where an element's atoms differ, their charges by site are: La1 +1.25 and La2 +1.17."]}], "run_times": {"this_property": ["Our DFT code, r²SCAN single point with Bader charges (12 atoms, 245 k-points): 20 s on 16 vCPUs (AMD EPYC)."]}}